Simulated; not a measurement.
{"formula": "LaMgZn5", "space_group": "Pnma", "property": "orbital make-up of the electronic states", "method": {"name": "r²SCAN, with Löwdin's projections of the states", "program": "our DFT code", "known_error": "In our tests on 61 crystals, our DFT code and VASP agreed within 0.05 eV on a centre and 1 point on a share nine times in ten, but another choice of orbitals often changes a share by 10 to 60% of itself, and typically moves a centre by 0.1 eV, or by 0.3 for an early metal's d and 0.7 for a metal's p."}, "notes": ["Our DFT code projects the states on free atoms' orbitals, made orthogonal by Löwdin's method, and our own script averages over energy, so counts and shares are approximate.", "A shell's centre is the mean energy of the middle 80% of its filled states, over all its element's atoms, and its marks are the means around their 10% and 90% points. Its count includes its share of the bonds, so a formally empty shell has one too.", "In our tests against measurement (in arXiv:1505.05245 and arXiv:2007.11150), r²SCAN put the d states of Zn and Cd 1.6 to 3.2 eV too high.", "Energies are from the Fermi level, and states are counted down to −12 eV, or −17 for La 5d and Zn 3d. A shell may have gaps between its marks, so its centre is a mean and needn't be a level. Weight in a distant band can pull a mark far out, and the centre too.", "Densities of states are of both spins, and are converged to about 5%, except beside narrow peaks and in dips. Those at the Fermi level are averaged over about 0.1 eV, so beside a steep edge they take in its tail.", "The d shell of La is wide enough to take in part of the neighbours' states, so its weight in the filled states and at the Fermi level can be too high.", "The f shell of La is empty in the free atom, so its count is mixed in from other states, and its weight in the filled states and at the Fermi level depends much on the projection."], "caution": "Some of these results are doubtful; see the notes after them.", "values": {"filled_shells": {"La 5d": {"electrons_per_atom": 3.3, "centre_eV": -2.14, "lower_mark_eV": -6.1, "upper_mark_eV": -0.3}, "La 4f": {"electrons_per_atom": 0.2, "centre_eV": -1.45, "lower_mark_eV": -5.1, "upper_mark_eV": -0.2}, "Zn 3d": {"electrons_per_atom": 10.0, "centre_eV": -7.58, "lower_mark_eV": -8.1, "upper_mark_eV": -7.1}}, "states_at_the_fermi_level_per_eV_per_atom": 0.41, "mean_states_per_eV_per_atom_in_ranges_from_the_fermi_level": {"−1.5 to 0 eV": 0.41, "−0.3 to 0 eV": 0.39, "0 to 0.3 eV": 0.35, "0 to 1.5 eV": 0.37}, "shares_at_the_fermi_level_percent": {"La 5d": 43, "La 4f": 4, "Zn 3d": 2, "the rest": 52}, "states_at_the_fermi_level_per_eV_per_atom_of_its_element": {"La 5d": 1.21, "La 4f": 0.11, "Zn 3d": 0.01}}, "structure": {"cell": {"a": 8.863, "b": 5.212, "c": 11.001}, "sites": [["La", "4c", 0.2349, 0.25, 0.0584], ["Mg", "4c", 0.3603, 0.25, 0.3593], ["Zn", "4c", 0.0774, 0.25, 0.5219], ["Zn", "4c", 0.1972, 0.25, 0.7436], ["Zn", "4c", 0.4565, 0.25, 0.6081], ["Zn", "8d", 0.0685, 0.0092, 0.3138]], "relaxed_in": "r²SCAN", "starting_structure": "a guess, made by putting other elements into another crystal's structure, and relaxing or resizing it with learned potentials"}, "ground_state": {"method": "r²SCAN", "program": "our DFT code", "energy_above_hull_meV_per_atom": 0, "magnetic_order": "none"}, "notes_on_the_results": {"notes": ["Within 1.5 eV of the Fermi level the density of states, per eV and atom and averaged over about 0.1 eV, is highest (0.61) at the upper end of that range. Within 1.5 eV of the Fermi level it is lowest (0.17) at +0.40 eV.", "The rest of the states lies in shells that aren't named, such as most elements' outer s, or in no orbital, as between the atoms. At the Fermi level it is so large that the named shells are a poor description. Most metals' empty p shells aren't projected on, so their neighbours' counts and shares take in part of that weight."]}, "run_times": {"this_property": ["Our DFT code, r²SCAN single point with density of states (28 atoms, 112 k-points, 624-point k-mesh for the density of states): 3.3 min on 16 vCPUs (Intel Xeon)."]}}